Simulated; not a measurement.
{"formula": "Sr2PrCu2GaO7", "space_group": "Ima2", "property": "surface energy and band edges", "of": {"face": "(1 1 0)", "terminations": ["Cu, with SrO at 0.30 Å, half a plane of O at 0.58 Å and O at 1.07 Å beneath it as cut", "half a plane of O, with Pr at 0.98 Å beneath it as cut"]}, "method": {"name": "r²SCAN on a slab", "program": "our DFT code"}, "notes": ["The cut isn't flat, but goes round some atoms.", "The cut breaks 12.4 Sr–O (2.49 to 2.73 Å), 6.2 Cu–O (1.96 Å) and 6.2 Pr–O (2.49 to 2.52 Å) bonds per nm², for the two new faces together.", "The slab's two sides differ, so its energy and stress are their means, and any pair of numbers is in the order of the terminations.", "The slab is bare and stoichiometric. A learned potential (PET-OMat) chose its cut.", "The remaining notes are on the crystal's structure and ground state.", "Pr is calculated as trivalent, with its 4f electrons held in the core, so their moment and levels are left out. Its PAW file is pslibrary's, regenerated with an added f projector that was set by agreement with VASP.", "Pr's filled 4f level can really lie above the anions' bands, and narrow the gap greatly.", "r²SCAN can choose the wrong magnetic order, or give one to a crystal that really has none."], "caution": "Some of these results are doubtful; see the notes after them.", "structure": {"cell": {"a": 23.065, "b": 5.551, "c": 5.438}, "sites": [["Sr", "8c", 0.1528, 0.0178, 0], ["Pr", "4a", 0, 0, 0.0035], ["Cu", "8c", 0.0768, 0.5011, 0.0039], ["Ga", "4b", 0.25, 0.5707, 0.9645], ["O", "4b", 0.25, 0.6247, 0.6198], ["O", "8c", 0.0671, 0.2481, 0.2525], ["O", "8c", 0.0696, 0.7503, 0.7545], ["O", "8c", 0.1774, 0.0468, 0.5282]], "relaxed_in": "r²SCAN", "starting_structure": "a calculated one from the Materials Project", "slab": {"atoms": 78, "thickness_A": 16.2, "surface_cell": {"a": 5.44, "b": 12.17, "gamma": 77.1}}}, "values": {"mean_surface_energy_J_per_m2": null, "ionisation_energy_eV": null, "electron_affinity_eV": null}, "ground_state": {"method": "r²SCAN", "program": "our DFT code", "energy_above_hull_meV_per_atom": 0, "magnetic_order_without_4f_moments": "antiferromagnetic"}, "notes_on_the_results": {"notes": ["As cut, the slab has an electric field inside, from a polar cut or from charge that passes between its sides, and it wasn't relaxed. Another termination of this face needn't have one. Such a field tilts a slab's levels, and makes its energy depend on its thickness. So its figures are unreliable, and none is given as a value.", "The remaining notes are on the crystal's structure and ground state.", "Without a U, the gap in r²SCAN of a compound with moments on an open d shell can be several times too narrow."], "on_the_method": {"known_error": "None applies, since it gives no value."}}, "run_times": {"this_property": ["The learned potential PET-OMat, first guess at the structure, which DFT may not use (26 atoms): 11 s on 4 vCPUs (Intel Xeon).", "The learned potential PET-OMat, screening and relaxations of candidate slabs, 6 runs: from 57 s (at most 96 atoms, 1 face) to 5.1 min (at most 200 atoms, 6 faces) on 16 vCPUs, summing to 14 min.", "Our DFT code, r²SCAN single point, 26 runs (spin-polarised): from 59 s (26 atoms, 104 k-points) to 20 min (104 atoms, 28 k-points, cell with vacuum) on 16 vCPUs, summing to 2.6 h.", "Our DFT code, r²SCAN single point, 7 runs (spin-polarised, cell with vacuum): from 11 min (130 atoms, 40 k-points) to 24 min (156 atoms, 28 k-points) on 32 vCPUs, summing to 2.0 h.", "Our DFT code, r²SCAN relaxation in a fixed cell, 6 runs (spin-polarised, cell with vacuum): from 3.6 min (78 atoms, 10 k-points, 7 steps) to 9.5 min (104 atoms, 15 k-points, 6 steps) on 16 vCPUs (AMD EPYC), summing to 35 min.", "Our DFT code, r²SCAN relaxation in a fixed cell, 3 runs (spin-polarised, cell with vacuum): from 7.5 min (130 atoms, 21 k-points, 6 steps) to 21 min (156 atoms, 15 k-points, 7 steps) on 32 vCPUs, summing to 46 min.", "Our DFT code, HSE06 single point with band energies (26 atoms, 25 k-points, bands at 5 k-points, spin-polarised): 28 min on 16 vCPUs (AMD EPYC).", "Our DFT code, r²SCAN single point with band energies (26 atoms, 25 k-points, bands at 1 k-point, spin-polarised): 89 s on 4 vCPUs (AMD EPYC).", "Our DFT code, r²SCAN single point with band energies (26 atoms, 64 k-points, bands at 1 k-point, spin-polarised): 24 s on 16 vCPUs (AMD EPYC).", "Our DFT code, HSE06 single point, with its SCF unconverged, 2 runs (spin-polarised, cell with vacuum): 21 min (78 atoms, 8 k-points) and 62 min (104 atoms, 6 k-points) on 32 vCPUs.", "Our DFT code, HSE06 single point (104 atoms, 6 k-points, spin-polarised, cell with vacuum): 6.0 h on 32 vCPUs (Intel Xeon).", "Our DFT code, HSE06 single point, unfinished, 2 runs (78 atoms, 8 k-points, spin-polarised, cell with vacuum): 5.0 h each on 32 vCPUs (AMD EPYC).", "Together these used 708 vCPU-hours.", "These runs were for 7 cuts of its faces together."]}}